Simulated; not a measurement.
{"formula": "ScHf2AuN", "space_group": "P4/mmm", "property": "Bader charges", "method": {"name": "r²SCAN, with Bader's analysis of the density", "program": "our DFT code", "known_error": "In our tests on over 100 crystals, our DFT code's and VASP's mean charges of an element differed by 0.01 e in the median, and by about 0.3 e at most, in perchlorates, where our DFT code's match a calculation with all the electrons."}, "notes": ["A Bader charge is not an oxidation state: in a salt it's usually smaller, and in an alloy it also counts how the atoms share the space.", "Our own script averages the atoms' charges, and gives any maximum of the density on a bond between two like atoms of a non-metal or metalloid to those atoms.", "Electrons between the atoms, as in an electride, count as an atom's unless the density has a maximum there.", "The values leave out spin–orbit coupling."], "structure": {"cell": {"a": 4.381, "c": 4.363}, "sites": [["Sc", "1a", 0, 0, 0], ["Hf", "2e", 0, 0.5, 0.5], ["Au", "1c", 0.5, 0.5, 0], ["N", "1b", 0, 0, 0.5]], "relaxed_in": "r²SCAN", "starting_structure": "a calculated one from the Alexandria database"}, "values": {"mean_charges_e": {"Sc": 1.56, "Hf": 1.58, "Au": -2.62, "N": -2.09}, "mean_basin_volumes_Å3": {"Sc": 10.5, "Hf": 14.6, "Au": 32.0, "N": 12.1}}, "ground_state": {"method": "r²SCAN", "program": "our DFT code", "energy_above_hull_meV_per_atom": 54, "magnetic_order": "none"}, "run_times": {"this_property": ["Our DFT code, r²SCAN single point with Bader charges (5 atoms, 1,008 k-points): 16 s on 4 vCPUs (AMD EPYC)."]}}